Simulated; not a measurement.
{"formula": "C16H15NO8", "space_group": "P-1", "property": "effective masses", "method": {"name": "r²SCAN+rVV10 without spin–orbit coupling or phonons, as the bare bands' conductivity masses, averaged over each edge's carriers at 300 K", "program": "The DFT code and BoltzTraP2 26.3.1"}, "notes": ["A carrier's mass is the harmonic mean over directions.", "The distance to the next band is the least at one k-point, among the states within 0.1 eV of the edge.", "A density-of-states mass gives the effective density of states at 300 K, and can lie under the conductivity mass where a band isn't parabolic.", "Values are capped at 50 mₑ. A heavier mass is only rough, and the interpolation's noise can make it far too light.", "Coordinates of k are in the reciprocal axes of the conventional cell.", "The remaining notes are on the crystal's structure and ground state.", "In a crystal of molecules, the gap in r²SCAN+rVV10 was typically 35 to 45% narrower than by G₀W₀ in our tests."], "caution": "Some of these results are doubtful; see the notes after them.", "values": {"electron_mass_mₑ": 3.0, "electron_masses_by_direction_mₑ": {"at 7° from the normal to the bc plane": 1.3, "along b": 4.6, "normal to the ab plane": "over 50"}, "electron_density_of_states_mass_mₑ": 3.1, "effective_density_of_conduction_states_at_300_K_per_cm3": 1.4e+20, "conduction_bottom_at": "zone-boundary point k = (0, 0, 0.5)", "distance_to_the_next_conduction_band_eV": 0.1, "hole_mass_mₑ": 9.4, "hole_masses_by_direction_mₑ": {"at 16° from a": 5.1, "at 16° from the normal to the ab plane": 8.3, "normal to the ac plane": "over 50"}, "hole_density_of_states_mass_mₑ": 6.7, "effective_density_of_valence_states_at_300_K_per_cm3": 4.3e+20, "valence_top_at": "zone-boundary point k = (0.5, 0, 0.5)", "distance_to_the_next_valence_band_eV": 0.0}, "structure": {"cell": {"a": 4.933, "b": 11.026, "c": 13.124, "alpha": 88.75, "beta": 83.2, "gamma": 80.17}, "sites": [["C", "2i", 0.0218, 0.3128, 0.4564], ["C", "2i", 0.063, 0.3482, 0.6332], ["C", "2i", 0.0819, 0.6263, 0.4516], ["C", "2i", 0.1159, 0.6656, 0.6385], ["C", "2i", 0.177, 0.2442, 0.0093], ["C", "2i", 0.1898, 0.7577, 0.1837], ["C", "2i", 0.2175, 0.6332, 0.2075], ["C", "2i", 0.2641, 0.2269, 0.4508], ["C", "2i", 0.3057, 0.2629, 0.6288], ["C", "2i", 0.3467, 0.932, 0.8082], ["C", "2i", 0.3372, 0.89, 0.4762], ["C", "2i", 0.3707, 0.4096, 0.9116], ["C", "2i", 0.3843, 0.799, 0.1123], ["C", "2i", 0.3931, 0.2844, 0.9345], ["C", "2i", 0.4048, 0.2014, 0.5364], ["C", "2i", 0.4347, 0.5478, 0.1588], ["H", "2i", 0.0371, 0.863, 0.7642], ["H", "2i", 0.0206, 0.823, 0.2213], ["H", "2i", 0.037, 0.9755, 0.4108], ["H", "2i", 0.0813, 0.1038, 0.0848], ["H", "2i", 0.1979, 0.4746, 0.9475], ["H", "2i", 0.2711, 0.5592, 0.4457], ["H", "2i", 0.2846, 0.389, 0.1963], ["H", "2i", 0.3439, 0.1799, 0.3793], ["H", "2i", 0.371, 0.9749, 0.8795], ["H", "2i", 0.361, 0.8956, 0.0928], ["H", "2i", 0.3839, 0.6305, 0.8576], ["H", "2i", 0.4287, 0.9837, 0.743], ["H", "2i", 0.416, 0.2452, 0.6958], ["H", "2i", 0.427, 0.5846, 0.7027], ["H", "2i", 0.4629, 0.838, 0.8059], ["O", "2i", 0.0122, 0.7184, 0.719], ["O", "2i", 0.0104, 0.6837, 0.944], ["O", "2i", 0.0353, 0.5845, 0.2783], ["O", "2i", 0.0569, 0.9322, 0.8064], ["O", "2i", 0.2062, 0.1231, 0.0217], ["O", "2i", 0.217, 0.9164, 0.393], ["O", "2i", 0.2461, 0.936, 0.5611], ["O", "2i", 0.35, 0.5882, 0.6306], ["N", "2i", 0.4653, 0.4231, 0.1895]], "relaxed_in": "r²SCAN+rVV10", "starting_structure": "a measured one from the Crystallography Open Database"}, "ground_state": {"method": "r²SCAN+rVV10", "program": "dft", "energy_above_hull_meV_per_atom": 192, "magnetic_order": "none"}, "notes_on_the_results": {"notes": ["Electrons, whose edge lies at the zone-boundary point k = (0, 0, 0.5): 1.31 mₑ at 7° from the normal to the bc plane, 4.60 along b and 54 normal to the ab plane, with a harmonic mean of 2.99. Their density-of-states mass, with all bands and valleys, is 3.08 mₑ. At the edge's own wavevector, the next band lies 0.34 eV higher. Among the states within 0.1 eV of the edge, that vertical distance falls to about 0.10 eV.", "Holes, whose edge lies at the zone-boundary point k = (0.5, 0, 0.5): 5.11 mₑ at 16° from a, 8.30 at 16° from the normal to the ab plane and 370 normal to the ac plane, with a harmonic mean of 9.40. Their density-of-states mass, with all bands and valleys, is 6.67 mₑ. At the edge's own wavevector, the next band lies 0.08 eV lower. Among the states within 0.1 eV of the edge, that vertical distance falls to zero."], "on_the_method": {"known_error": "We have no test on crystals of molecules or on bands as narrow as its holes', whose masses depend strongly on the functional, and whose real carriers often hop as small polarons."}}, "run_times": {"this_property": ["r²SCAN+rVV10 single point with band energies, 5 runs (80 atoms, 16 k-points): from 32 s (bands at 43 k-points) to 2.6 min (bands at 289 k-points) on 16 vCPUs (Intel Xeon), summing to 8.1 min.", "BoltzTraP2, band interpolation and Boltzmann transport (80 atoms, 4 bands, 510 irreducible k-points): 5 s on 4 vCPUs (AMD EPYC).", "Together these used 2.2 vCPU-hours."]}}